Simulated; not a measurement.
{"formula": "Ti3SnO8", "space_group": "P2", "property": "surface energy and band edges", "of": {"face": "(1 0 0)", "terminations": ["2 O, with 2 Ti at 1.04 Å beneath it as cut", "2 O, with TiSn at 1.07 Å beneath it as cut"]}, "method": {"name": "r²SCAN on a slab, with HSE06 for the band edges that are marked so", "program": "dft", "known_error": "In our tests on ten faces, ionisation energies were on average 0.4 eV off in HSE06 and 0.8 in r²SCAN, and up to 1.1 and 1.7 too low (MgO), and seven faces' affinities 0.3 and 0.4 eV off on average, and up to 0.9 and 1.2; the surface energy is untested."}, "notes": ["The cut parts a slightly buckled plane of atoms, and a face that ends in the whole plane can have very different values.", "The cut breaks 10.8 Ti–O (1.85 to 1.92 Å) and 3.6 Sn–O (2.02 Å) bonds per nm², for the two new faces together.", "The slab's two sides differ, so its energy and stress are their means, and any pair of numbers is in the order of the terminations.", "The slab is bare and stoichiometric. A learned potential (PET-OMat) chose its cut and starting positions, from which r²SCAN relaxed it, with its middle held. A reconstruction may have been missed.", "The values leave out spin–orbit coupling.", "The remaining notes are on the crystal's structure and ground state.", "The gap in r²SCAN is typically 20 to 30% too narrow, by our tests."], "values": {"mean_surface_energy_J_per_m2": 1.64, "ionisation_energy_eV": [8.18, 8.22], "electron_affinity_eV": [5.33, 5.37], "ionisation_energy_hse06_eV": [8.98, 9.03], "electron_affinity_hse06_eV": [4.97, 5.02], "mean_tensile_surface_stress_averaged_over_directions_N_per_m": -3.1, "outer_atoms_move_out_from_slab_middle_A": [{"O": -0.03}, {"O": -0.01}]}, "structure": {"cell": {"a": 4.599, "b": 5.589, "c": 4.97, "beta": 90.49}, "sites": [["Ti", "1a", 0, 0, 0], ["Ti", "1b", 0, 0.658, 0.5], ["Ti", "1c", 0.5, 0.5131, 0], ["Sn", "1d", 0.5, 0.1578, 0.5], ["O", "2e", 0.2188, 0.9296, 0.6772], ["O", "2e", 0.2324, 0.7054, 0.175], ["O", "2e", 0.2651, 0.2091, 0.155], ["O", "2e", 0.2694, 0.4453, 0.6739]], "relaxed_in": "r²SCAN", "starting_structure": "a calculated one from the Alexandria database", "slab": {"atoms": 60, "thickness_A": 23.0, "surface_cell": {"a": 4.97, "b": 5.59, "gamma": 90.0}}}, "ground_state": {"method": "r²SCAN", "program": "dft", "energy_above_hull_meV_per_atom": 23, "magnetic_order": "none"}, "run_times": {"this_property": ["The learned potential PET-OMat, first guess at the structure, which DFT may not use (12 atoms): 7 s on 4 vCPUs (Intel Xeon).", "The learned potential PET-OMat, screening and relaxations of candidate slabs, 5 runs (at most 128 atoms): from 84 s (1 face) to 8.1 min (13 faces) on 16 vCPUs, summing to 15 min.", "r²SCAN single point, 17 runs: from 16 s (36 atoms, 25 k-points, cell with vacuum) to 3.7 min (72 atoms, 72 k-points, cell with vacuum) on 16 vCPUs (AMD EPYC), summing to 17 min.", "r²SCAN single point, 7 runs: from 11 s (12 atoms, 100 k-points) to 38 s (12 atoms, 81 k-points) on 4 vCPUs, summing to 2.6 min.", "r²SCAN relaxation in a fixed cell, 4 runs (12 k-points, cell with vacuum): from 13 s (36 atoms, 5 steps) to 47 s (60 atoms, 7 steps) on 16 vCPUs (AMD EPYC), summing to 2.2 min.", "r²SCAN single point with band energies, 2 runs (60 atoms, 20 k-points, bands at 38 k-points, cell with vacuum): 81 s each on 16 vCPUs (AMD EPYC).", "r²SCAN single point with band energies, 2 runs (12 atoms, bands at 1 k-point): 9 s (54 k-points) and 12 s (72 k-points) on 4 vCPUs (AMD EPYC).", "HSE06 single point with band energies (12 atoms, 72 k-points, bands at 2 k-points): 22 s on 16 vCPUs (AMD EPYC).", "HSE06 single point, 2 runs (36 atoms, 9 k-points, cell with vacuum): 9.2 to 10 min each on 16 vCPUs (AMD EPYC).", "Together these used 15 vCPU-hours.", "These runs were for 6 cuts of its faces together."]}}